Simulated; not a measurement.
{"formula": "CrN", "space_group": "Fm-3m", "property": "the paramagnet's gap, local moments and mass enhancement, from its d electrons' repulsion", "method": {"name": "DFT+DMFT, starting from the crystal as relaxed in r²SCAN", "program": "w2dynamics 1.1.5; Quantum ESPRESSO 7.5; TRIQS 4.0.2", "settings": {"double_counting": "following", "bands": "pbesol", "kelvin": 600, "anion_u": true}, "run_in": "PBEsol+DMFT at 600 K", "by_quantity": ["band gap: PBEsol+DMFT at 600 K, paramagnetic"], "in_general": "Dynamical mean-field theory solves open d shells' density–density repulsion by quantum Monte Carlo, without magnetic order, spin–orbit coupling or correlations between atoms. It starts from DFT, with a fixed U lowering anions' p levels. U is from linear response (±0.5 eV), and J 70% of the atom's. Gaps are mostly within 1 eV of measurement (Fe₂O₃'s is nearly doubled), γ within about threefold. Some Mott insulators stay metallic. This calculation starts from PBEsol's bands. In our tests its gaps on r²SCAN's and PBEsol's bands differed by up to about 0.8 eV, either way. On r²SCAN's its γ was lower in 9 of 10 metals, typically by 15%, and so further below measurement in 8. On r²SCAN's bands over a third of the high-spin oxides of Mn, Fe and Co didn't settle, and so got no values. On PBEsol's, the fluoride MnF₂'s gap is 2 to 4 eV too narrow. Quantum ESPRESSO gives the bands and U. TRIQS gives the orbitals and lattice sums, and w2dynamics the Monte Carlo, which TRIQS repeats. Our own scripts run the loop, fit the self-energy, and derive gaps, masses and γ.", "caveats": ["A broad band may give none, though it holds many states. The gap is found from a self-energy that is continued from imaginary frequencies, so gaps that differ by under about 0.4 eV may differ only by noise.", "Hund's coupling, the double counting and the use of a U on anions were chosen here to suit measured gaps, masses and heat capacities, perhaps including this crystal's."]}, "notes": ["DFT+DMFT of the paramagnet at 600 K, by w2dynamics and TRIQS on Quantum ESPRESSO's PBEsol bands without spin. The p levels are lowered by a fixed U, from linear response in other compounds: 6 eV on N. The d shells have U from linear response and J at 70% of the free atom's: 5.6 and 0.70 eV for Cr."], "structure": {"cell": {"a": 4.142}, "sites": [["Cr", "4a", 0, 0, 0], ["N", "4b", 0.5, 0.5, 0.5]], "relaxed_in": "r²SCAN", "starting_structure": "a measured one from the Crystallography Open Database"}, "values": {"paramagnet's_state_by_DMFT_(insulator_semimetal_bad_metal_damped_metal_or_Fermi_liquid)": "insulator", "paramagnet's_gap_by_DMFT_in_eV": 0.3, "magnetic_ions'_share_of_the_states_at_the_poorer_edge_of_the_gap_by_DMFT_taken_as_0_if_there_is_no_gap_or_a_wide_band_sets_it_in_%": 80, "mass_enhancement_by_DMFT": null, "electronic_heat_capacity_coefficient_γ_by_DMFT_per_formula_unit_in_mJ/(mol_K²)": null, "paramagnet's_largest_lasting_local_moment_along_one_axis_by_DMFT_in_μB": 2.7, "largest_instantaneous_local_moment_along_one_axis_by_DMFT_in_μB": 2.97}, "notes_on_the_results": {"notes": ["The paramagnet is an insulator, with a gap of 0.3 eV, where the bands have none. In their nearest 0.5 eV, the main bodies of states are 80% Cr d on the filled side and 87% Cr d on the empty one.", "Cr's d shell holds 4.25 electrons with its share of the bonds (4.54 in the bands), and that number fluctuates by ±0.83. Electrons in each orbital, lowest level first: t₂g 1.08 × 3; eg 0.51 × 2.", "Cr's moment is 2.97 μB at any instant, as a root mean square along one axis, and 2.74 μB of that lasts rather than being screened. Its d states peak at about −4.5, −0.3 and +2.1 eV from the middle of the gap. Peaks that lie over 1 eV away are rough, and may merge. A broad band may give none, though it holds many states. The gap is found from a self-energy that is continued from imaginary frequencies, so gaps that differ by under about 0.4 eV may differ only by noise."]}, "run_times": {"this_calculation": ["Quantum ESPRESSO, DFPT@PBEsol linear-response Hubbard U with its ground state (2 atoms, 1 perturbed atom, coarse k- and q-meshes): 21 s on 16 vCPUs (AMD EPYC)."]}}